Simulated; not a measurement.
{"formula": "ZnTe", "space_group": "F-43m", "property": "point defect", "of": {"defect": "interstitial W"}, "method": {"name": "r²SCAN+rVV10 supercell at one k-point, searched from several starting structures in PBEsol, corrected for its size, and set against HSE06's band edges, with the energies of the states that are stable or nearly so from a larger supercell of 128 atoms", "program": "VASP 6.6.1, with our DFT code for the band edges and the permittivity, and pydefect 0.10.1 for the correction", "known_error": "Twenty-nine levels of Ti to Cu, nearly all in tetrahedral semiconductors, were 0.2 eV from measured ones on average, but both in gaps of over 3.5 eV were 0.8 too high; formation energies were 0.5 eV off for Schottky and Frenkel pairs, nearly all in halides, and a like calculation of neutral oxygen vacancies was 0.8 eV off; those tests had no larger supercell and no 4d or 5d guest."}, "notes": ["Charges from +4 to −4 were calculated, in a supercell of 54 atoms whose images lie 12.9 Å apart. There, at one mean-value k-point, away from Γ, VASP relaxed 38 defect structures with PBEsol, and then, with r²SCAN+rVV10, the best at each charge that the defect held. A relaxation stops, often at its first step in the second functional, once it is predicted to gain under 4 meV more in the first or 8 meV in the second, and that gain is counted. One that runs out of steps may have up to 50 meV left. The size correction (after Kumagai and Oba) uses a static permittivity of 10.3.", "Spin–orbit coupling is left out, though it is strong in the 5d shell of W, so any level or spin that involves that shell is less sure.", "The remaining notes are on the crystal's structure and ground state.", "The gap in r²SCAN+rVV10 is typically 20 to 30% too narrow, by our tests.", "With spin–orbit coupling a gap in r²SCAN+rVV10 is usually too narrow, so it needn't be nearer the real one than the gap without."], "caution": "Some of these results are doubtful; see the notes after them.", "values": {"host_band_gap_eV": 2.32, "stable_charges": [3, 2, 1, 0], "transition_levels": [{"charges": "+3/+2", "above_valence_band_eV": 0.22, "below_conduction_band_eV": 2.1}, {"charges": "+2/+1", "above_valence_band_eV": 0.77, "below_conduction_band_eV": 1.55}, {"charges": "+1/0", "above_valence_band_eV": 1.35, "below_conduction_band_eV": 0.97}], "formation_energy_with_fermi_level_at_valence_band_top_eV": {"+3": 3.38, "+2": 3.6, "+1": 4.38, "0": 5.72, "-1": 8.32, "-2": 10.64, "-3": 13.18}, "formation_energy_with_fermi_level_in_mid_gap_eV": 5.54, "growth_for_these_energies": {"favours_the_defect": "most", "chemical_potentials_from_elements_at_0_K_eV": {"W": 0.0}, "in_equilibrium_with": ["elemental W"]}, "unpaired_electrons": {"+3": 3, "+2": 2, "+1": 1, "0": 0}, "capture_of_a_carrier": {"charge_before": 0, "captures": "hole", "zero_phonon_line_eV": 1.35, "relaxation_energy_eV": 0.2, "mean_phonon_energy_meV": 17, "huang_rhys_factor": 12.1, "classical_barrier_to_nonradiative_capture_eV": 1.61, "emission_peak_if_radiative_eV": 1.14, "emission_width_at_300_K_eV": 0.25}}, "structure": {"cell": {"a": 6.082}, "sites": [["Zn", "4a", 0, 0, 0], ["Te", "4c", 0.25, 0.25, 0.25]], "relaxed_in": "r²SCAN+rVV10", "starting_structure": "a measured one from the Crystallography Open Database"}, "ground_state": {"method": "r²SCAN+rVV10", "program": "our DFT code", "energy_above_hull_meV_per_atom": 0, "magnetic_order": "none"}, "notes_on_the_results": {"notes": ["Aligned by the mean electrostatic potential, HSE06's valence-band top lies 0.26 eV below r²SCAN+rVV10's, and its conduction-band bottom 0.22 eV above r²SCAN+rVV10's, whose gap is 1.84 eV with the supercell's settings. These values leave out spin–orbit coupling, which narrows the ground state's gap by 0.28 eV. Unless it is said below, a deep level stays put while those edges move, so its depth changes by that edge's shift.", "With r²SCAN+rVV10, VASP also relaxed the states that are stable or nearly so in a larger supercell, of 128 atoms whose images lie 17.2 Å apart, and corrected them likewise. That changed their energies by −0.08 eV at +3, 0.00 eV at +2, +0.02 eV at +1, +0.01 eV at 0, +0.09 eV at −1 and +0.13 eV at −2. The results include those changes, while the structures, the relaxation that follows a capture and any other state's energy are the first cell's. Counting from the valence-band top, the first cell alone gave (+3/+2) at 0.15 eV; (+2/+1) at 0.75 eV; (+1/0) at 1.36 eV.", "No negative state was found to be stable in the gap (though the crossing (0/−2) lies only 0.14 eV inside the conduction band).", "At a charge of +3, with three unpaired electrons and 89% of the atoms' spin on one W, it has 4 Zn at 2.84 Å and 6 Te at 2.99 Å. At a charge of +2, with two unpaired electrons and 88% of the atoms' spin on one W, it has 4 Zn at 2.69 to 2.87 Å and 6 Te at 2.97 to 3.12 Å. At a charge of +1, with one unpaired electron and 86% of the atoms' spin on one W, it has 4 Zn at 2.64 to 2.86 Å and 6 Te at 2.96 to 3.08 Å. At a charge of 0, it has 4 Zn at 2.65 to 2.71 Å and 6 Te at 3.06 Å.", "At a charge of 0 the defect can capture a hole from the valence-band top, which frees 1.35 eV. The atoms then move, by 3.6 amu^½ Å in mass-weighted distance, and give 0.20 eV to phonons, so the emission peaks at 1.14 eV. Of that relaxation, 0.07 eV is the correction for the cell's size, mostly for the ions' polarisation beyond it. The motion and its forces are only those within the cell. By the forces that set off that motion, the phonons' mean energy is 17 meV, and so the Huang–Rhys factor is 12. That makes the band 0.14 eV wide at half its height in the cold, and 0.25 eV at 300 K. The two states' parabolas cross 1.6 eV up, which is the classical barrier to capture without light. Any error in HSE06's gap passes into these energies. Stiff modes rule the phonons' mean energy, so the Huang–Rhys factor is a lower bound. This isn't the light of a transition within W's own d or f shells, which wasn't calculated. In our tests in GaN, this method's emission peaks were 0.15 to 0.9 eV too low.", "At a charge of −4 at least one starting structure didn't settle, or rearranged the whole cell, and is left out. Where W has a partly filled d or f shell, its levels are less sure, since r²SCAN misplaces such a shell. That near the valence-band top, and at so high a charge, (+3/+2) may not lie in the gap at all, given the error of the correction for the cell's size.", "With the Fermi level at the valence-band top, the formation energy is 5.04 eV at a charge of +4 and 16.23 eV at −4. By these runs those charges are never stable, and in a larger cell the defect may not keep them.", "The size correction reaches 1.7 eV in the first supercell, so the energy at a charge of +3 is less sure. The level (+3/+2) lies inside r²SCAN's own valence band, and would leave the gap if it moved with that edge to HSE06's. Each charge's spin was chosen at a k-point that splits degenerate levels, and in PBEsol unless another came close there, so a higher one may be the true one. Only its likeliest places were calculated, so a lower one may have been missed. Only the nearest neighbours are listed, so longer bonds may be left out.", "The functionals r²SCAN+rVV10, HSE06 and DD-RSH-CAM agree that this defect can turn positive (a donor level), and that it is stable at a charge of +3, +2, +1 and 0. A level counts here however deep it is, and needn't dope the crystal. Of the levels that can be compared, (+3/+2) differs most: r²SCAN+rVV10, HSE06 and DD-RSH-CAM put it 9%, 13% and 19% of the way up their gaps, and differ by 10% of the gap. These results aren't independent: each hybrid starts from r²SCAN+rVV10's structures and spins and tries no other charge, and r²SCAN+rVV10 takes HSE06's band edges.", "Across a series of dopants between the atoms in this crystal, r²SCAN+rVV10 and HSE06 mostly agree on the trend of the levels that both give as values. Among 5 dopants, 12 pairs of those levels have the same charges and lie at least 5% of the gap apart in some functional, and both put 11 of these pairs in the same order. That leaves out any level that one of them doesn't settle, on which they may agree less. DD-RSH-CAM has too few of those levels to be compared."]}, "run_times": {"this_property": ["Our DFT code, r²SCAN single point, 2 runs (2 atoms): 4 s (6×6×6 k-mesh) and 5 s (9×9×9 k-mesh) on 4 vCPUs (AMD EPYC).", "Our DFT code, r²SCAN single point with band energies, 3 runs (2 atoms): from 3 s (6×6×6 k-mesh, bands at 9 k-points) to 4 s (6×6×6 k-mesh, bands at 45 k-points) on 4 vCPUs (AMD EPYC), summing to 10 s.", "Our DFT code, HSE06 single point with band energies (2 atoms, 6×6×6 k-mesh, bands at 3 k-points): 14 s on 16 vCPUs (AMD EPYC).", "Our DFT code, r²SCAN DFPT Γ-point phonons, permittivity and Born charges with their ground state (2 atoms, 7×7×7 k-mesh, further k-points of its own for the field's response): 13 s on 4 vCPUs (AMD EPYC).", "pydefect, finite-size charge corrections, 51 runs: 1 to 3 s each on 4 vCPUs, summing to 2.0 min.", "Its runs, timed or not, include those on the perfect crystal, and any on an element, but not those behind its hull of competing phases."]}}